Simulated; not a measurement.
{"formula": "SiC", "space_group": "R3m", "property": "Bader charges", "method": {"name": "r²SCAN, with Bader's analysis of the density", "program": "our DFT code", "known_error": "In our tests on over 100 crystals, our DFT code's and VASP's mean charges of an element differed by 0.01 e in the median, and by about 0.3 e at most, in perchlorates, where our DFT code's match a calculation with all the electrons."}, "notes": ["A Bader charge is not an oxidation state: in a salt it's usually smaller, and in an alloy it also counts how the atoms share the space.", "Our own script averages the atoms' charges, and gives any maximum of the density on a bond between two like atoms of a non-metal or metalloid to those atoms.", "The remaining notes are on the crystal's structure and ground state.", "A crystal with this formula and space group has been made, but this one began from another, predicted structure, and needn't have the same arrangement of atoms.", "The gap in r²SCAN is typically 20 to 30% too narrow, by our tests."], "values": {"mean_charges_e": {"Si": 2.88, "C": -2.88}, "mean_basin_volumes_Å3": {"Si": 4.3, "C": 16.4}}, "structure": {"cell": {"a": 3.078, "c": 188.875}, "sites": [["Si", "3a", 0, 0, 0], ["Si", "3a", 0, 0, 0.0267], ["Si", "3a", 0, 0, 0.0534], ["Si", "3a", 0, 0, 0.08], ["Si", "3a", 0, 0, 0.1333], ["Si", "3a", 0, 0, 0.1733], ["Si", "3a", 0, 0, 0.2133], ["Si", "3a", 0, 0, 0.2666], ["Si", "3a", 0, 0, 0.2933], ["Si", "3a", 0, 0, 0.32], ["Si", "3a", 0, 0, 0.3734], ["Si", "3a", 0, 0, 0.4267], ["Si", "3a", 0, 0, 0.4533], ["Si", "3a", 0, 0, 0.48], ["Si", "3a", 0, 0, 0.5333], ["Si", "3a", 0, 0, 0.56], ["Si", "3a", 0, 0, 0.5867], ["Si", "3a", 0, 0, 0.64], ["Si", "3a", 0, 0, 0.68], ["Si", "3a", 0, 0, 0.7334], ["Si", "3a", 0, 0, 0.7733], ["Si", "3a", 0, 0, 0.8267], ["Si", "3a", 0, 0, 0.8533], ["Si", "3a", 0, 0, 0.9067], ["Si", "3a", 0, 0, 0.9467], ["C", "3a", 0, 0, 0.01], ["C", "3a", 0, 0, 0.0367], ["C", "3a", 0, 0, 0.0633], ["C", "3a", 0, 0, 0.09], ["C", "3a", 0, 0, 0.1434], ["C", "3a", 0, 0, 0.1834], ["C", "3a", 0, 0, 0.2233], ["C", "3a", 0, 0, 0.2766], ["C", "3a", 0, 0, 0.3033], ["C", "3a", 0, 0, 0.33], ["C", "3a", 0, 0, 0.3834], ["C", "3a", 0, 0, 0.4367], ["C", "3a", 0, 0, 0.4633], ["C", "3a", 0, 0, 0.49], ["C", "3a", 0, 0, 0.5433], ["C", "3a", 0, 0, 0.57], ["C", "3a", 0, 0, 0.5967], ["C", "3a", 0, 0, 0.65], ["C", "3a", 0, 0, 0.69], ["C", "3a", 0, 0, 0.7434], ["C", "3a", 0, 0, 0.7834], ["C", "3a", 0, 0, 0.8367], ["C", "3a", 0, 0, 0.8633], ["C", "3a", 0, 0, 0.9167], ["C", "3a", 0, 0, 0.9567]], "relaxed_in": "r²SCAN", "starting_structure": "a calculated one from the Materials Project"}, "ground_state": {"method": "r²SCAN", "program": "our DFT code", "energy_above_hull_meV_per_atom": 0, "magnetic_order": "none"}, "run_times": {"this_property": ["Our DFT code, r²SCAN single point with Bader charges (50 atoms, 169 k-points): 38 s on 16 vCPUs (AMD EPYC)."]}}